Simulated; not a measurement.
{"formula": "Zr5Si2Sb2", "space_group": "Cmce", "property": "plasma frequency and Fermi velocity", "method": {"name": "r²SCAN", "program": "The DFT code and BoltzTraP2 26.3.1", "known_error": "In our tests on 28 metals, its plasma frequencies missed the measured ones by 13% in the median and were mostly too high, most of all in the magnets Fe and FeSn, at 1.7 and 2.6 times the measured."}, "notes": ["BoltzTraP2 interpolated the bands from 1679 irreducible k-points. The sums over the Fermi surface are at 300 K, without spin–orbit coupling. The plasma frequency is Drude's, unscreened. All electrons are taken to have one mean free path λ, which isn't calculated. Correlations that make electrons heavier are left out."], "structure": {"cell": {"a": 14.262, "b": 7.301, "c": 7.233}, "sites": [["Zr", "4a", 0, 0, 0], ["Zr", "16g", 0.1243, 0.1661, 0.3309], ["Si", "8f", 0, 0.1237, 0.6231], ["Sb", "8d", 0.2081, 0, 0]], "relaxed_in": "r²SCAN", "starting_structure": "a calculated one from the Alexandria database"}, "values": {"plasma_frequency_eV": 1.99, "rms_fermi_velocity_1e5_m_per_s": 2.66, "resistivity_times_mean_free_path_1e-16_ohm_m2": 36.2, "lowest_plasma_frequency_eV": 1.75, "highest_plasma_frequency_eV": 2.11, "resistivity_times_mean_free_path_along_best_axis_1e-16_ohm_m2": 31.3, "resistivity_times_mean_free_path_along_worst_axis_1e-16_ohm_m2": 48.8}, "ground_state": {"method": "r²SCAN", "program": "dft", "energy_above_hull_meV_per_atom": 0, "magnetic_order": "none"}, "notes_on_the_results": {"notes": ["The plasma frequency is 2.11 eV along a, 2.08 along b and 1.75 along c, with a root mean square of 1.99. On their own k-mesh, these sums have 0.45 states per eV and atom at the Fermi level.", "The resistivity times λ is 31.3 × 10⁻¹⁶ Ω m² along b, 33.0 along a and 48.8 along c, with a harmonic mean of 36.2."]}, "run_times": {"this_property": ["r²SCAN single point with band energies, 10 runs (18 atoms, 128 k-points): from 13 s (bands at 42 k-points) to 1.7 min (bands at 320 k-points) on 16 vCPUs, summing to 8.6 min.", "BoltzTraP2, band interpolation and Boltzmann transport, 5 runs (18 atoms, 10 bands): from 2 s (42 irreducible k-points) to 17 s (1,679 irreducible k-points) on 4 vCPUs (AMD EPYC), summing to 28 s.", "Together these used 2.3 vCPU-hours."]}}